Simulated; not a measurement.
{"formula": "Ir2AlB2", "space_group": "I4/mmm", "property": "orbital make-up of the electronic states", "method": {"name": "r²SCAN, with Löwdin's projections of the states", "program": "our DFT code", "known_error": "In our tests on 61 crystals, our DFT code and VASP agreed within 0.05 eV on a centre and 1 point on a share nine times in ten, but another choice of orbitals often changes a share by 10 to 60% of itself, and typically moves a centre by 0.1 eV, or by 0.3 for an early metal's d and 0.7 for a metal's p."}, "notes": ["Our DFT code projects the states on free atoms' orbitals, made orthogonal by Löwdin's method, and our own script averages over energy, so counts and shares are approximate.", "A shell's centre is the mean energy of the middle 80% of its filled states, over all its element's atoms, and its marks are the means around their 10% and 90% points. Its count includes its share of the bonds, so a formally empty shell has one too.", "Energies are from the Fermi level, and states are counted down to −12 eV, or −17 for Al 3p and B 2p. A shell may have gaps between its marks, so its centre is a mean and needn't be a level. Weight in a distant band can pull a mark far out, and the centre too.", "Densities of states are of both spins, and are converged to about 5%, except beside narrow peaks and in dips. Those at the Fermi level are averaged over about 0.1 eV, so beside a steep edge they take in its tail.", "The rest of the states lies in shells that aren't named, such as most elements' outer s, or in no orbital, as between the atoms. Most metals' empty p shells aren't projected on, so their neighbours' counts and shares take in part of that weight.", "These states are calculated without spin–orbit coupling, which would split Ir 5d."], "values": {"filled_shells": {"Ir 5d": {"electrons_per_atom": 7.9, "centre_eV": -4.53, "lower_mark_eV": -7.6, "upper_mark_eV": -2.0}, "Al 3p": {"electrons_per_atom": 2.2, "centre_eV": -5.16, "lower_mark_eV": -9.4, "upper_mark_eV": -1.9}, "B 2p": {"electrons_per_atom": 2.3, "centre_eV": -6.04, "lower_mark_eV": -10.8, "upper_mark_eV": -2.4}}, "states_at_the_fermi_level_per_eV_per_atom": 0.41, "mean_states_per_eV_per_atom_in_ranges_from_the_fermi_level": {"−1.5 to 0 eV": 0.17, "−0.3 to 0 eV": 0.52, "0 to 0.3 eV": 0.36, "0 to 1.5 eV": 0.29}, "shares_at_the_fermi_level_percent": {"Ir 5d": 65, "B 2p": 13, "Al 3p": 12, "the rest": 10}, "states_at_the_fermi_level_per_eV_per_atom_of_its_element": {"Ir 5d": 0.66, "Al 3p": 0.24, "B 2p": 0.13}}, "structure": {"cell": {"a": 3.05, "c": 12.134}, "sites": [["Ir", "4e", 0, 0, 0.3767], ["Al", "2a", 0, 0, 0], ["B", "4d", 0, 0.5, 0.25]], "relaxed_in": "r²SCAN", "starting_structure": "a calculated one from the Alexandria database"}, "ground_state": {"method": "r²SCAN", "program": "our DFT code", "energy_above_hull_meV_per_atom": 57, "magnetic_order": "none"}, "notes_on_the_results": {"notes": ["Within 1.5 eV of the Fermi level the density of states, per eV and atom and averaged over about 0.1 eV, is highest (0.56) at −0.20 eV. It stays above half of that from −0.38 to +0.68 eV. Within 1.5 eV of the Fermi level it is lowest (0.058) at −0.85 eV."]}, "run_times": {"this_property": ["Our DFT code, r²SCAN single point with density of states (5 atoms, 12×12×12 k-mesh, 22×22×22 k-mesh for the density of states): 9 s on 16 vCPUs (AMD EPYC)."]}}